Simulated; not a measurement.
{"formula": "Sr2AuAs", "space_group": "Fm-3m", "property": "phonon spectrum", "method": {"name": "harmonic phonons by finite displacements in r²SCAN+rVV10", "program": "The DFT code for the forces and phonopy 4.13 for the interpolation, with our own scripts for the force constants and sums", "known_error": "In our tests of r²SCAN on insulators without moments, the highest optical frequency at Γ, without any longitudinal shift, was typically 1.3% from the measured one (91 crystals) and the entropy at 298 K 1.2% (62), with nine in ten within about 6 and 4%, but one soft polar mode was 30% too low."}, "notes": ["The force constants are from frozen waves at 8 distinct wavevectors, on a superlattice that is at least 21 Å across.", "The LO–TO splitting is from Born charges and ε∞ found by perturbation theory with r²SCAN.", "The optical frequencies at Γ are without the shift of the longitudinal modes.", "The sums over the modes are given whether or not the crystal survives to each temperature, and leave out anharmonicity and thermal expansion.", "An instability between the calculated wavevectors could be missed, as could a weak one to a uniform strain.", "The Debye temperature is that of a Debye spectrum with the same mean frequency, and can lie far from the usual one, which rests on the sound waves.", "The dispersion's lines are in the reciprocal axes of the conventional cell, and run from Γ up to the wave that doubles the primitive cell. A point with * is interpolated, which is least sure for the lowest branches, and can make a real mode imaginary. At ζ = 0 the longitudinal modes have their shift for that direction.", "The values leave out spin–orbit coupling."], "caution": "The crystal's structure or ground state is in some doubt; see the notes after the results.", "values": {"has_imaginary_modes": false, "highest_frequency_cm-1": 167, "optical_frequencies_at_gamma_cm-1": [67, 67, 67, 122, 122, 122, 130, 130, 130], "highest_longitudinal_frequency_at_gamma_cm-1": 164, "frequencies_at_zone_boundary_cm-1": {"L": [41, 41, 50, 88, 88, 107, 107, 109, 116, 136, 137, 137], "X": [44, 44, 52, 68, 78, 78, 81, 81, 117, 144, 144, 166]}, "dispersion_cm-1": {"(ζ, 0, 0)": {"ζ = 0": [0, 0, 0, 67, 67, 67, 122, 122, 130, 130, 130, 164], "ζ = 1/4*": [19, 19, 37, 66, 66, 76, 115, 115, 123, 134, 134, 166], "ζ = 1/2": [36, 36, 48, 65, 65, 100, 104, 104, 104, 140, 140, 167], "ζ = 3/4*": [44, 44, 51, 69, 69, 80, 93, 93, 115, 143, 143, 165], "ζ = 1": [44, 44, 52, 68, 78, 78, 81, 81, 117, 144, 144, 166]}, "(ζ, ζ, 0)": {"ζ = 0": [0, 0, 0, 67, 67, 67, 122, 122, 130, 130, 130, 164], "ζ = 1/4*": [25, 31, 44, 66, 75, 77, 110, 123, 129, 130, 132, 161], "ζ = 1/2": [39, 41, 48, 69, 88, 89, 106, 112, 128, 134, 137, 143], "ζ = 3/4*": [43, 47, 49, 71, 77, 86, 88, 107, 122, 137, 142, 151], "ζ = 1": [44, 44, 52, 68, 78, 78, 81, 81, 117, 144, 144, 166]}, "(ζ, ζ, ζ)": {"ζ = 0": [0, 0, 0, 67, 67, 67, 122, 122, 130, 130, 130, 164], "ζ = 1/8*": [20, 20, 31, 68, 69, 69, 122, 122, 127, 130, 130, 162], "ζ = 1/4": [33, 33, 46, 75, 75, 79, 117, 117, 122, 134, 134, 155], "ζ = 3/8*": [39, 39, 49, 83, 83, 98, 111, 111, 118, 136, 136, 144], "ζ = 1/2": [41, 41, 50, 88, 88, 107, 107, 109, 116, 136, 137, 137]}}, "density_of_states": {"bin_width_cm-1": 10, "percent_of_modes": [0, 0, 1, 4, 18, 1, 3, 10, 10, 6, 7, 7, 8, 12, 7, 3, 1]}, "mean_frequency_cm-1": 94, "mean_frequency_by_element_cm-1": {"Sr": 106, "Au": 49, "As": 114}, "debye_temperature_of_the_mean_frequency_K": 180, "widest_gap_cm-1": 13, "branch_groups": [{"branches": 3, "range_cm-1": [0, 52], "kinetic_energy_percent": {"Au": 89}}, {"branches": 9, "range_cm-1": [65, 167], "kinetic_energy_percent": {"Sr": 63, "As": 33}}], "zero_point_energy_meV_per_atom": 17.4, "vibrational_free_energy_meV_per_atom": {"50 K": 16, "100 K": 7, "200 K": -24, "298 K": -68, "600 K": -246, "1000 K": -543}, "vibrational_entropy_J_per_K_mol_atoms": {"50 K": 9.4, "100 K": 21.9, "200 K": 37.7, "298 K": 47.4, "600 K": 64.7, "1000 K": 77.4}, "isochoric_heat_capacity_J_per_K_mol_atoms": {"50 K": 14.3, "100 K": 21.2, "200 K": 23.9, "298 K": 24.5, "600 K": 24.8, "1000 K": 24.9}, "isochoric_specific_heat_at_298_K_J_per_g_K": 0.219, "mean_on_site_force_constant_N_per_m": {"Sr": 63, "Au": 30, "As": 61}, "rms_displacement_along_one_axis_at_298_K_Å": {"Sr": 0.107, "Au": 0.138, "As": 0.102}, "rms_displacement_along_one_axis_at_0_K_Å": {"Sr": 0.045, "Au": 0.044, "As": 0.046}}, "structure": {"cell": {"a": 7.561}, "sites": [["Sr", "8c", 0.25, 0.25, 0.25], ["Au", "4a", 0, 0, 0], ["As", "4b", 0.5, 0.5, 0.5]], "relaxed_in": "r²SCAN+rVV10", "starting_structure": "a calculated one from the Materials Project"}, "ground_state": {"method": "r²SCAN+rVV10", "program": "dft", "energy_above_hull_meV_per_atom": 37, "magnetic_order": "none"}, "notes_on_the_results": {"notes": ["The zone's boundary is listed only where a wave doubles the cell. The softest mode there has 92% of its kinetic energy on Au, and moves the atoms mostly across the wavevector. Au moves furthest.", "The remaining notes are on the crystal's structure and ground state.", "At its size, the gap in r²SCAN+rVV10 is typically 20 to 40% too narrow, by our tests, and can be under half the real one."]}, "run_times": {"this_property": ["r²SCAN+rVV10 single point (4 atoms, 8×8×8 k-mesh): 8 s on 4 vCPUs (AMD EPYC).", "r²SCAN+rVV10 single point, 17 runs: from 11 s (4 atoms, 8×8×8 k-mesh) to 44 s (16 atoms, 128 k-points) on 16 vCPUs (AMD EPYC), summing to 8.5 min.", "r²SCAN DFPT permittivity and Born charges with their ground state (4 atoms, 6×6×6 k-mesh, 13×13×13 k-mesh for the density and further k-points of its own for the field's response): 62 s on 4 vCPUs (AMD EPYC).", "phonopy, phonon spectrum and thermal properties from given force constants (4 atoms): 2 s on 4 vCPUs (AMD EPYC).", "phonopy, phonon density of states from given force constants (4 atoms): 3 s on 4 vCPUs (AMD EPYC).", "phonopy, phonon dispersion from given force constants (4 atoms): 2 s on 4 vCPUs (AMD EPYC).", "Together these used 2.4 vCPU-hours."]}}